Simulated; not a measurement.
{"reaction": "BiH2(OiPr) → BiH3 + Me2CO", "what": "β-Hydride elimination from OiPr in dihydrido(isopropoxo)bismuth, in the gas", "ligands": {"OiPr": "isopropoxo"}, "about": "Each species is calculated as one uncharged molecule in vacuum, in its lowest form found, whatever its form in a real solid, liquid or vapour. Molecules are chosen to fill series, and some have never been made.", "series": ["β-Hydride elimination from OiPr in MH2(OiPr), in the gas", "β-Hydride elimination from X in BiH2X, in the gas"], "method": {"program": "The DFT code, in Gaussian basis sets, with all electrons and scalar relativity (X2C).", "structures": "Shapes, conformers and spins were searched with the learned potential OrbMol-v2. The lowest few of each spin were then relaxed in PBE0-D3(BJ), which also gave the harmonic vibrations. That used x2c-TZVPPall on C and H, and the energies' basis on other atoms.", "energies": "Single points on those structures, each with a search for lower electronic states, in x2c-TZVPPall (quadruple zeta from K on) with added diffuse functions, and with no counterpoise correction. Open shells are unrestricted, and so is a singlet where that lowers it. Each species has the spin that is lowest in ωB97M-V, which is the main method. ωB97M(2) is a double hybrid.", "CCSD(T)": "On restricted Hartree–Fock orbitals, in x2c-TZVPPall, plus MP2's change on going to x2c-QZVPPall with added diffuse functions. Hf to Hg instead have cc-pwCVTZ-PP and cc-pwCVQZ-PP, with core potentials. The valence is correlated, with any shells just under it, and the rest is frozen. It isn't extrapolated to a complete basis.", "thermal_terms": "An ideal gas at 1 bar, of rigid rotors with PBE0-D3(BJ)'s unscaled harmonic vibrations. The entropy of modes under about 100 cm⁻¹ is damped by Grimme's formula. Only one conformer counts, so entropies and free energies of floppy molecules are rough. All the methods share these terms, and the spin–orbit shift.", "charges_and_bond_orders": "Intrinsic charges and spin populations come from the DFT code's own form of intrinsic atomic orbitals, and bond orders are Wiberg–Mayer indices in similar orbitals.", "spin_orbit_coupling": "Its shift is that of self-consistent two-component PBE0, in a triple-zeta basis with spin–orbit core potentials on heavy atoms. A light degenerate radical has its first-order lowering instead, and a free F, Cl or Br atom has its hydride's shift plus that lowering (an atom's from the DFT code's built-in PBE atom)."}, "check_against_measurements": "This kind of step is unchecked, as the check had no such case. On 16 measured enthalpies of reductive elimination (of H2, CH4, SiH4 or a halogen, mostly from groups 13 and 14), ωB97M-V is off by a mean of 11 kJ/mol (3.7%), and passes the marks that were set beforehand.", "check_of_the_search": "Of 139 random reactions that were searched again, with 2.5 times the effort and other random starts, 0 of 263 species and 2 of 32 saddles came out over 4 kJ/mol lower. The largest fall in a barrier was 41 kJ/mol (13%). The reaction enthalpies moved by a mean of 0.1 kJ/mol (0.04%). That leaves out 1 whose repeat hadn't ended.", "products_less_reactants": {"enthalpy_at_298_K_kJ_per_mol": {"ωB97M-V": 38.7, "PBE0-D3(BJ)": 42.1, "r²SCAN-D4": 42.1, "ωB97M(2)": 44.2, "CCSD(T)": 43.7}, "agreement": "The 5 values agree on its sign. They span 5 kJ/mol, or 14% of ωB97M-V's.", "its_parts_kJ_per_mol": {"ωB97M-V electronic energy": 59.0, "spin–orbit shift": -1.7, "PBE0-D3(BJ) zero-point energy": -22.8, "heating to 298 K": 4.2}, "PBE0-D3(BJ)_entropy_at_298_K_J_per_mol_K": 157, "ωB97M-V_Gibbs_energy_at_1_bar_kJ_per_mol": {"298 K": -8, "500 K": -40, "700 K": -71}, "D3(BJ)_dispersion's_part_of_PBE0's_value_kJ_per_mol": 10.6}, "barrier": {"path": "One step, in the reactant's spin, in which a hydrogen moves from the ligand's β carbon to the centre, through a four-membered ring. No other mechanism was searched, and one may be faster.", "search": "It's the lowest found in 16 tries with the learned potential OrbMol-v2, refined in PBE0-D3(BJ). It was followed downhill to both sides in PBE0-D3(BJ) too.", "check_against_measurements": "This reaction counts as unchecked, as the check had too few cases like it. A check on 9 measured activation energies (of β-hydride elimination from alkyls of B, Al and Ga, and of the decay of SiH4, Si2H6 and GeH4) missed its marks, as only 5 gave a saddle in PBE0. With ωB97M-V added for such saddles, 9 of the same cases give one, and ωB97M-V is off by a mean of 10 kJ/mol (6.3%), and most on Si2H6, whose saddle lies under its products. Its changes between like molecules are 83% off, and too few are clear for a verdict.", "from_the_separate_reactants_to_the_saddle_without_tunnelling": {"enthalpy_at_298_K_kJ_per_mol": {"ωB97M-V": 193.6, "PBE0-D3(BJ)": 183.6, "r²SCAN-D4": 179.7, "ωB97M(2)": 198.0, "CCSD(T)": 197.4}, "agreement": "The 5 values agree on its sign. They span 18 kJ/mol, or 9% of ωB97M-V's.", "its_parts_kJ_per_mol": {"ωB97M-V electronic energy": 212.7, "spin–orbit shift": -2.5, "PBE0-D3(BJ) zero-point energy": -16.0, "heating to 298 K": -0.7}, "PBE0-D3(BJ)_entropy_at_298_K_J_per_mol_K": -6, "ωB97M-V_Gibbs_energy_at_1_bar_kJ_per_mol": {"298 K": 195, "500 K": 196, "700 K": 197}, "D3(BJ)_dispersion's_part_of_PBE0's_value_kJ_per_mol": -1.1}, "saddle_in_PBE0-D3(BJ)": {"imaginary_wavenumber_cm⁻¹": 891, "breaking": [{"bond": "C–H", "length_Å": 1.339, "order": 0.5}, {"bond": "Bi–O", "length_Å": 2.396, "order": 0.18}], "forming": [{"bond": "Bi–H", "length_Å": 1.989, "order": 0.32}], "moving_hydrogen's_intrinsic_charge_e": -0.05, "centre's_intrinsic_charge_e": 0.81, "atoms_Å": "Bi 0.000 0.000 0.000; H -0.160 -0.909 -1.622; H -0.459 -1.548 0.762; C 3.005 -1.740 0.924; C 2.499 -0.310 0.860; C 3.585 0.706 0.558; O 1.618 0.042 1.767; H 3.576 -2.027 0.040; H 3.659 -1.802 1.799; H 2.178 -2.432 1.072; H 1.929 -0.339 -0.350; H 4.205 0.426 -0.295; H 4.215 0.760 1.451; H 3.150 1.691 0.397"}}, "rates": {"method": "Transition-state theory for this one path, with no tunnelling or recrossing. It's capped where the step or its reverse would outrun the collisions of hard spheres 5 Å across. It's the forward rate alone, in the high-pressure limit, so a small molecule at a reactor's pressure can be far slower, and a surface far faster. The rates aren't checked against measurements, and an error of 10 kJ/mol changes one 8-fold at 300 °C. The methods share their entropies, whose error can be tenfold too, and isn't in the spread.", "200 °C": {"log10_of_the_rate_per_s": {"ωB97M-V": -8.6, "PBE0-D3(BJ)": -7.5, "r²SCAN-D4": -7.1, "ωB97M(2)": -9.1, "CCSD(T)": -9.1}, "spread_across_methods_in_powers_of_ten": 2.0, "in_ωB97M-V": {"set_by": "the saddle", "ΔH_kJ_per_mol": 193, "log10_of_the_prefactor_of_exp(−ΔH/RT)_per_s": 12.7}}, "300 °C": {"log10_of_the_rate_per_s": {"ωB97M-V": -4.8, "PBE0-D3(BJ)": -3.9, "r²SCAN-D4": -3.5, "ωB97M(2)": -5.2, "CCSD(T)": -5.2}, "spread_across_methods_in_powers_of_ten": 1.7, "in_ωB97M-V": {"set_by": "the saddle", "ΔH_kJ_per_mol": 193, "log10_of_the_prefactor_of_exp(−ΔH/RT)_per_s": 12.8}}, "400 °C": {"log10_of_the_rate_per_s": {"ωB97M-V": -2.1, "PBE0-D3(BJ)": -1.3, "r²SCAN-D4": -1.0, "ωB97M(2)": -2.5, "CCSD(T)": -2.4}, "spread_across_methods_in_powers_of_ten": 1.4, "in_ωB97M-V": {"set_by": "the saddle", "ΔH_kJ_per_mol": 193, "log10_of_the_prefactor_of_exp(−ΔH/RT)_per_s": 12.9}}}, "species": [{"species": "BiH2(OiPr)", "name": "dihydrido(isopropoxo)bismuth", "formula": "C3H9BiO", "spin": "singlet", "starts_relaxed": {"by the learned potential": 32, "by DFT, until clearly higher": 3}, "in_PBE0-D3(BJ)": {"bonds_to_the_centre": [{"ligand": "H", "count": 2, "distances_Å": {"Bi–H": 1.802}, "bond_order": 0.94, "relaxed_force_constant_N_per_m": 186, "ligand's_intrinsic_charge_e": -0.14}, {"ligand": "OiPr", "count": 1, "distances_Å": {"Bi–O": 2.062}, "bond_order": 0.77, "relaxed_force_constant_N_per_m": 270, "ligand's_intrinsic_charge_e": -0.46}], "angles_degrees": {"H–Bi–H": [89], "H–Bi–O": [94, 97]}, "centre's_charge_e": {"intrinsic": 0.73, "Bader": 1.2}, "dipole_moment_D": 1.41, "highest_filled_level_eV": -7.36, "orbital_gap_eV": 6.2, "zero_point_energy_kJ_per_mol": 289.0, "entropy_at_298_K_J_per_mol_K": 380, "strongest_harmonic_infrared_bands_[cm⁻¹,km/mol]": [[579, 54], [989, 80], [1154, 131], [1783, 492], [3126, 67]], "atoms_Å": "Bi 0.000 0.000 0.000; H 0.794 -1.413 0.788; H -1.086 -1.148 -0.865; C -1.304 -1.291 3.248; C -2.093 -0.668 2.112; C -3.404 -0.078 2.594; O -1.359 0.380 1.503; H -1.090 -0.537 4.009; H -0.356 -1.698 2.890; H -1.865 -2.105 3.713; H -2.316 -1.447 1.367; H -3.211 0.710 3.325; H -3.955 0.357 1.759; H -4.025 -0.843 3.063"}}, {"species": "BiH3", "name": "bismuth trihydride", "formula": "H3Bi", "spin": "singlet", "starts_relaxed": {"by the learned potential": 16, "by DFT, until clearly higher": 3}, "in_PBE0-D3(BJ)": {"bonds_to_the_centre": [{"ligand": "H", "count": 3, "distances_Å": {"Bi–H": 1.785}, "bond_order": 0.99, "relaxed_force_constant_N_per_m": 199, "ligand's_intrinsic_charge_e": -0.1}], "angles_degrees": {"H–Bi–H": [90]}, "centre's_charge_e": {"intrinsic": 0.28, "Bader": 0.84}, "dipole_moment_D": 1.04, "highest_filled_level_eV": -7.7, "orbital_gap_eV": 7.14, "zero_point_energy_kJ_per_mol": 46.7, "entropy_at_298_K_J_per_mol_K": 241, "strongest_harmonic_infrared_bands_[cm⁻¹,km/mol]": [[755, 44], [775, 25], [1829, 207], [1839, 478]], "atoms_Å": "Bi 0.000 0.000 0.000; H 1.540 -0.833 -0.344; H 0.886 1.495 0.410; H 0.079 -0.530 1.702"}}, {"species": "Me2CO", "name": "acetone", "formula": "C3H6O", "smiles": "CC(C)=O", "spin": "singlet"}], "run_times": ["search over shapes, conformers and spins, with the learned potential OrbMol-v2, 3 runs (4 to 14 atoms): 15 to 98 s each on 4 vCPUs (AMD EPYC, Intel Xeon).", "PBE0-D3(BJ) relaxations and vibrations, in the DFT code (14 atoms): 211 s on 8 vCPUs (AMD EPYC).", "single points in four functionals, with PBE0's charges and bond orders, in the DFT code, 2 runs (14 atoms): 102 to 112 s each on 8 vCPUs (AMD EPYC).", "PBE0-D3(BJ) relaxations and vibrations, in the DFT code, 2 runs (4 to 10 atoms): 15 to 51 s each on 4 vCPUs (AMD EPYC).", "single points in four functionals, with PBE0's charges and bond orders, in the DFT code, 2 runs (4 to 10 atoms): 17 to 29 s each on 4 vCPUs (AMD EPYC).", "PBE0 single points without and with spin–orbit coupling, in the DFT code, 4 runs (4 to 14 atoms): 3 to 13 s each on 4 vCPUs (AMD EPYC).", "CCSD(T) in a triple-zeta basis, and MP2 in a quadruple-zeta one, in the DFT code, 2 runs (14 atoms): 90 to 101 s each on 16 vCPUs (AMD EPYC).", "CCSD(T) in a triple-zeta basis, and MP2 in a quadruple-zeta one, in the DFT code, 2 runs (4 to 10 atoms): 10 to 11 s each on 8 vCPUs (AMD EPYC).", "search for the saddle point, with the learned potential OrbMol-v2 (14 atoms): 156 s on 4 vCPUs (AMD EPYC).", "PBE0-D3(BJ) saddle search and vibrations, in the DFT code (14 atoms): 417 s on 8 vCPUs (AMD EPYC)."]}